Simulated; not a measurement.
{"reaction": "[Pb(H₂O)₆]²⁺ + Cl⁻ ⇌ [PbCl(H₂O)₃]⁺ + 3 H₂O", "what": "Binding of Cl⁻, to give Pb(II) with 1 × chloride, at a net charge of +1", "ligand": {"name": "chloride", "as_a_neutral_molecule": "HCl", "SMILES_without_its_movable_protons,_and_with_its_donors_numbered": "[Cl-:1]"}, "about": "An equilibrium in water at 25 °C and infinite dilution, of the sort that decides what wet etches, cleans and polishes dissolve and keep in solution. A complex here has one central atom, and is given in its lowest form found, with whatever number of bound waters that has. Ions and ligands are crossed to fill series, so many of these species would really precipitate, polymerise or react further, or form too slowly to be seen, and none of that is considered.", "series": ["Binding of Cl⁻, to give M(II) with 1 × chloride, at a net charge of +1", "Binding of L, with a charge of −1, to give Pb(II) with 1 × L, at a net charge of +1", "Binding of Cl⁻, to give Pb(II) with n × chloride, at a net charge of +2 − n"], "method": {"solvent": "There are two models of the water, both inside a continuum. The fuller one gives each solute 12 explicit outer waters, beyond any that are bound to its centre. The other has no outer waters. The continuum has no hydrogen bonds, and hydrates small or highly charged ions too weakly, so without outer waters a reaction that neutralises charge is often too favourable by many powers of ten.", "structures": "The learned potential OrbMol-v2, with a cheap continuum and corrections from DFT, searched the number of bound waters, the donors, the protons' places, the shape and the conformation. The lowest forms were then relaxed in B3LYP-D4 by PySCF, in C-PCM water with SMD's radii, with def2-SVP on H to F, def2-TZVP on heavier atoms (less the main groups' f functions), and diffuse functions on N, chalcogens and halogens. They were ranked by their free energy in ωB97M-V, the main method, less 8 kJ/mol for each bound water, which is our estimate of its gain from outer waters. The lowest was given outer waters, as were any close second and any likely form with one or two more bound waters, which may last only among outer ones. The lowest of those was then taken, by that method and the potential's vibrations, or by DFT's own where those were in doubt. It's used in every method. The model with no outer waters uses the form from which that cluster was begun, which needn't be its own lowest. Except under its clusters, a species is described below as it is with no outer waters.", "outer_waters": "The learned potential searched about 250 arrangements of the outer waters on that form, and B3LYP-D4 relaxed the whole of the likeliest cluster in which the solute keeps its protons and ligands. Its vibrations are from one-sided differences of DFT's forces, less the potential's estimate of their anharmonic error. A solute X has the chemical potential of X(H₂O)₁₂, less that of (H₂O)₁₂ at a twelfth of the liquid's concentration. One minimum so stands for the liquid's many arrangements. Bound waters may come off as it relaxes, which leaves more than 12 outer ones, and those further ones are subtracted at water's own chemical potential. The solute's conformation isn't searched again among the waters, so it may keep an inner hydrogen bond that they would really open. A free ligand, or an ion with only water's ligands, usually has the mean of two or three independent searches. Any CCSD(T) value with outer waters is ωB97M-V's, plus what CCSD(T) changes in the reaction without them, in which each proton is for this counted as H₃O⁺ less H₂O. There is none if a species has another form among the waters.", "free_energies": "All methods share the terms for nuclear motion: a rigid rotor with B3LYP-D4's unscaled harmonic vibrations, from differences of its forces, with Grimme's free-rotor entropy for modes under about 100 cm⁻¹. Small imaginary wavenumbers, which waters' nearly free turns often give, count as real. The terms include the spin's multiplicity and the symmetry number, which for a complex and its clusters is that of its donors on the nearest ideal polyhedron, halved if it's chiral and its ligand isn't. A linear complex has the whole molecule's, if that is larger. Other forms, conformers and orbital degeneracy aren't counted. Solutes are at 1 mol/L, and water is the pure liquid.", "energies": "Final energies are single points by PySCF, in the def2-TZVPD basis with density fitting, in SMD's continuum of water at 25 °C, with SMD18's radii for Br and I and at least 2 Å for each metal. Elements past Kr have def2's scalar-relativistic core potentials, and there is no other relativity, no spin–orbit coupling and no counterpoise correction. The second continuum is C-PCM, with 1.2 times the van der Waals radii (1.32 Å for H, and at least 2.4 Å for metals) and no surface tensions. The values in a vacuum are on the same structures. There most ions with two or more negative charges don't bind their last electrons, which only the basis holds in. CCSD(T) is a composite estimate of its basis limit in a vacuum, with ωB97M-V's solvation energy added: Hartree–Fock in quadruple zeta, MP2's correlation extrapolated from triple and quadruple zeta (both by PySCF), and Psi4's DLPNO-CCSD(T) less its local MP2 in triple zeta, with its normal cut-offs, but for a tight one on pairs and looser ones on triples. The bases are jun-cc-pV(n+d)Z for H, B to F and Al to Cl, cc-pwCVnZ for the d block, and aug-cc-pwCVnZ less its highest diffuse shell for the heavier p block, with core potentials from Cu on. The d block's outer cores and the heavier p block's d shells are correlated, and other cores are frozen. On 14 small reactions of ours, the local approximation was 0.014 eV (0.6% of their mean size) from canonical CCSD(T) on average, and at most 0.04 eV (3%), and bound every complex a little too weakly.", "water": "With outer waters, a water molecule's chemical potential is the step from (H₂O)₁₂ to (H₂O)₁₃, by the means of about 16 searches of each. Without them, it's that of one molecule in the continuum, at 55.34 mol/L.", "properties": "Charges, spins and Wiberg's bond orders are of ωB97M-V's orbitals in SMD, in intrinsic atomic orbitals that are built on the free atoms' Hartree–Fock orbitals. The frontier levels are that calculation's too, where the lowest empty one is often a diffuse state, and the dipole is about the centre of mass.", "tests": "Of 464 species that were searched again with twice the starts, 13 came out over 14 kJ/mol lower with outer waters, which is 2.5 powers of ten in a constant, and 13 as much higher. The largest fall was 25 kJ/mol. Of 925 searches of outer waters on ions that had several, 1 ended over 25 kJ/mol above their middle one, or the lower of two. Such a stray is left out, but wouldn't be noticed in a complex with a ligand, which nearly always has only one. In 189 reactions with no outer waters, ωB97M-V/def2-QZVPPD was 2.9 kJ/mol from the main method on average (4.2% of their free energies' mean size). In 189 reactions with no outer waters, ωB97M-V by Psi4 was 0.9 kJ/mol from the main method on average (1.3% of their free energies' mean size).", "runs": "The runs below include those on rival forms, whose warnings needn't apply to the forms that are used."}, "results": [{"model": "with 12 outer waters", "equation": "[Pb(H₂O)₆]²⁺ + Cl⁻ ⇌ [PbCl(H₂O)₃]⁺ + 3 H₂O", "known_error": "Against 553 binding constants that were measured, or follow from measured constants, ωB97M-V's values with 12 outer waters were 2.5 powers of ten off on average (50% of their mean size), with a mean error of +1.8. The other methods' average misses were: PBE0-D3(BJ) 3.3, r²SCAN-D4 2.9, CCSD(T) 2.5 (on 131). Between like-charged cases that differ only in the ion or the ligand, the 2741 changes were off by 67% of their measured mean size, and 92% of the 1754 of a power of ten or more had the right sign. Within one oxidation state, the 2708 changes were off by 67% of their measured mean size, and 92% of the 1736 of a power of ten or more had the right sign. The check of ωB97M-V, whose marks were 2 powers of ten, 50% and 85%, was missed. For the 270 with a ligand that we class, like this one, as binding by one donor, the mean error was +0.3, with a standard deviation of 1.9. For the 137 with this case's charges, the mean error was +1.3, with a standard deviation of 2.0. For the 24 with this ion, the mean error was +0.6, with a standard deviation of 2.6. For the 39 with this ligand, the mean error was −1.0, with a standard deviation of 2.0.", "scatter": "Independent searches of one solute's outer waters scatter by about 6 kJ/mol, which here is a standard deviation of about 1.4 in the value.", "log₁₀ K of binding": {"ωB97M-V": 2.3, "PBE0-D3(BJ)": 3.3, "r²SCAN-D4": 3.1}, "agreement": "The 3 methods agree in sign, and span 1.0, or 43% of ωB97M-V's value. They share the structures and the model of the water, whose errors aren't in that spread."}, {"model": "with no outer waters", "equation": "[Pb(H₂O)₆]²⁺ + Cl⁻ ⇌ [PbCl(H₂O)₃]⁺ + 3 H₂O", "known_error": "Against 553 binding constants that were measured, or follow from measured constants, ωB97M-V's values with no outer waters were 9.3 powers of ten off on average (185% of their mean size), with a mean error of +9.3. The other methods' average misses were: PBE0-D3(BJ) 10.0, r²SCAN-D4 10.1, LC-ωPBE-D3(BJ) 10.4, CCSD(T) 9.1 (on 188). Between like-charged cases that differ only in the ion or the ligand, the 2741 changes were off by 121% of their measured mean size, and 93% of the 1754 of a power of ten or more had the right sign. Within one oxidation state, the 2708 changes were off by 120% of their measured mean size, and 93% of the 1736 of a power of ten or more had the right sign. The check of ωB97M-V, whose marks were 2 powers of ten, 50% and 85%, was missed. For the 270 with a ligand that we class, like this one, as binding by one donor, the mean error was +6.9, with a standard deviation of 5.1. For the 137 with this case's charges, the mean error was +7.7, with a standard deviation of 4.2. For the 24 with this ion, the mean error was +7.2, with a standard deviation of 5.2. For the 39 with this ligand, the mean error was +8.3, with a standard deviation of 4.2.", "log₁₀ K of binding": {"ωB97M-V": 10.3, "PBE0-D3(BJ)": 11.6, "r²SCAN-D4": 10.5, "LC-ωPBE-D3(BJ)": 11.7, "CCSD(T)": 13.0}, "agreement": "The 5 methods agree in sign, and span 2.7, or 26% of ωB97M-V's value. They share the structures and the model of the water, whose errors aren't in that spread.", "in_another_continuum": {"ωB97M-V in C-PCM": 8.1}}], "free_energy's_parts_kJ_per_mol": {"ωB97M-V energy in a vacuum": -744.3, "ωB97M-V SMD solvation": 738.2, "B3LYP-D4 nuclear motion, with spin and symmetry": -52.8, "total with no outer waters": -59.0, "ωB97M-V change to the model with outer waters": 46.1, "total with 12 outer waters": -12.9}, "species": [{"species": "[Pb(H₂O)₆]²⁺", "spin": "singlet", "coordination_number": 6, "shape": "distorted pentagonal pyramidal", "bonds_to_the_centre": [{"donor": "H₂O", "B3LYP-D4_lengths_Å": [2.496, 2.624, 2.641, 2.651, 2.682, 2.748], "ωB97M-V_bond_orders": [0.26, 0.2, 0.2, 0.19, 0.18, 0.15]}], "ωB97M-V_charges_e": {"Pb": 1.35, "H₂O, on average": 0.11}, "most_positive_proton": {"on": "O", "ωB97M-V_charge_e": 0.43, "B3LYP-D4_bond_length_Å": 0.972}, "ωB97M-V_levels_eV": {"highest filled": -10.929, "lowest empty": 0.47}, "ωB97M-V_dipole_D": 7.43, "ωB97M-V_SMD_solvation_energy_kJ_per_mol": -942.1, "CCSD_T1_diagnostic": 0.0107, "B3LYP-D4_zero_point_energy_kJ_per_mol": 370.8, "symmetry_number": 5, "searched": {"relaxations by the learned potential": 264, "constitutions ranked by DFT": 13, "forms that DFT began to relax": 8}, "other_forms": [{"form": "[Pb(H₂O)₅]²⁺", "spin": "singlet", "shape": "square pyramidal", "donors": {"H₂O": 5}, "free_energy_above_it_with_no_outer_waters_kJ_per_mol": {"ωB97M-V": -4.6, "PBE0-D3(BJ)": -6.3, "r²SCAN-D4": -2.1, "LC-ωPBE-D3(BJ)": -7.9}}, {"form": "[Pb(H₂O)₄]²⁺", "spin": "singlet", "shape": "seesaw", "donors": {"H₂O": 4}, "free_energy_above_it_with_no_outer_waters_kJ_per_mol": {"ωB97M-V": -4.3, "PBE0-D3(BJ)": -5.6, "r²SCAN-D4": 0.9, "LC-ωPBE-D3(BJ)": -10.1}}, {"form": "[Pb(H₂O)₃]²⁺", "spin": "singlet", "shape": "trigonal pyramidal", "donors": {"H₂O": 3}, "free_energy_above_it_with_no_outer_waters_kJ_per_mol": {"ωB97M-V": -1.7, "PBE0-D3(BJ)": -2.8, "r²SCAN-D4": 7.3, "LC-ωPBE-D3(BJ)": -9.8}}], "forms_compared_with_outer_waters": {"about": "Each is from its own search, and as DFT left it. Their free energies are by ωB97M-V and the learned potential's vibrations, and are unsure by about 10 kJ/mol. ", "forms": [{"form": "[Pb(H₂O)₆]²⁺", "spin": "singlet", "shape": "pentagonal pyramidal", "donors": {"H₂O": 6}, "free_energy_kJ_per_mol": 0}, {"form": "[Pb(H₂O)₅]²⁺", "spin": "singlet", "shape": "square pyramidal", "donors": {"H₂O": 5}, "free_energy_kJ_per_mol": 2}, {"form": "[Pb(H₂O)₇]²⁺", "spin": "singlet", "shape": "pentagonal bipyramidal", "donors": {"H₂O": 7}, "free_energy_kJ_per_mol": 9}]}, "its_clusters_with_outer_waters": [{"hydrogen_bonds_given_to_the_outer_waters": 11, "hydrogen_bonds_taken_from_them": 6, "ωB97M-V_charge_on_them_e": 0.38, "B3LYP-D4_bonds_to_the_centre_Å": {"H₂O": [2.484, 2.65, 2.679, 2.708, 2.711, 2.745]}, "ωB97M-V_chemical_potential_less_that_with_no_outer_waters_kJ_per_mol": 3.3}, {"its_form_in_this_cluster": {"form": "[Pb(H₂O)₅]²⁺", "spin": "singlet", "shape": "square pyramidal", "donors": {"H₂O": 5}}, "hydrogen_bonds_given_to_the_outer_waters": 10, "hydrogen_bonds_taken_from_them": 4, "ωB97M-V_charge_on_them_e": 0.47, "B3LYP-D4_bonds_to_the_centre_Å": {"H₂O": [2.477, 2.546, 2.612, 2.627, 2.678]}, "ωB97M-V_chemical_potential_less_that_with_no_outer_waters_kJ_per_mol": 5.2}]}, {"species": "Cl⁻", "spin": "singlet", "ωB97M-V_most_negative_donor's_charge_e": -1.0, "ωB97M-V_levels_eV": {"highest filled": -8.9, "lowest empty": 2.17}, "ωB97M-V_dipole_D": 0.0, "ωB97M-V_SMD_solvation_energy_kJ_per_mol": -269.7, "CCSD_T1_diagnostic": 0.0066, "B3LYP-D4_zero_point_energy_kJ_per_mol": 0.0, "symmetry_number": 1, "its_clusters_with_outer_waters": [{"hydrogen_bonds_given_to_the_outer_waters": 0, "hydrogen_bonds_taken_from_them": 4, "ωB97M-V_charge_on_them_e": -0.25, "ωB97M-V_chemical_potential_less_that_with_no_outer_waters_kJ_per_mol": -32.2}, {"hydrogen_bonds_given_to_the_outer_waters": 0, "hydrogen_bonds_taken_from_them": 4, "ωB97M-V_charge_on_them_e": -0.27, "ωB97M-V_chemical_potential_less_that_with_no_outer_waters_kJ_per_mol": -30.5}, {"hydrogen_bonds_given_to_the_outer_waters": 0, "hydrogen_bonds_taken_from_them": 4, "ωB97M-V_charge_on_them_e": -0.26, "ωB97M-V_chemical_potential_less_that_with_no_outer_waters_kJ_per_mol": -31.9}]}, {"species": "[PbCl(H₂O)₃]⁺", "spin": "singlet", "coordination_number": 4, "shape": "distorted seesaw", "bonds_to_the_centre": [{"donor": "Cl", "B3LYP-D4_lengths_Å": [2.64], "ωB97M-V_bond_orders": [0.65]}, {"donor": "H₂O", "B3LYP-D4_lengths_Å": [2.508, 2.611, 2.623], "ωB97M-V_bond_orders": [0.26, 0.21, 0.2]}], "ωB97M-V_charges_e": {"Pb": 1.26, "Cl": -0.62, "H₂O, on average": 0.12}, "most_positive_proton": {"on": "O", "ωB97M-V_charge_e": 0.431, "B3LYP-D4_bond_length_Å": 0.972}, "ωB97M-V_levels_eV": {"highest filled": -10.1, "lowest empty": 0.521}, "ωB97M-V_dipole_D": 12.96, "ωB97M-V_SMD_solvation_energy_kJ_per_mol": -381.3, "CCSD_T1_diagnostic": 0.0123, "B3LYP-D4_zero_point_energy_kJ_per_mol": 187.9, "symmetry_number": 1, "searched": {"relaxations by the learned potential": 264, "constitutions ranked by DFT": 11, "forms that DFT began to relax": 7}, "other_forms": [{"form": "[PbCl(H₂O)₄]⁺", "spin": "singlet", "shape": "square pyramidal", "donors": {"Cl": 1, "H₂O": 4}, "free_energy_above_it_with_no_outer_waters_kJ_per_mol": {"ωB97M-V": 6.5, "PBE0-D3(BJ)": 6.5, "r²SCAN-D4": 5.3, "LC-ωPBE-D3(BJ)": 8.0}}, {"form": "[PbCl(H₂O)₂]⁺", "spin": "singlet", "shape": "trigonal pyramidal", "donors": {"Cl": 1, "H₂O": 2}, "free_energy_above_it_with_no_outer_waters_kJ_per_mol": {"ωB97M-V": -1.5, "PBE0-D3(BJ)": -2.1, "r²SCAN-D4": 1.5, "LC-ωPBE-D3(BJ)": -4.2}}], "B3LYP-D4_harmonic_wavenumbers_cm⁻¹": "55 65 72 84 87 100 115 138 169 202 212 238 344 350 418 423 428 505 1568 1572 1577 3737 3746 3747 3817 3825 3825", "B3LYP-D4_atoms_Å": "Pb 0.000 0.000 0.000; Cl -1.729 -0.923 1.769; O -1.421 -1.376 -1.723; O 1.681 0.045 1.998; O 1.001 -2.299 -0.035; H -2.340 -1.063 -1.765; H -1.076 -1.249 -2.623; H 2.587 0.194 1.680; H 1.723 -0.800 2.476; H 0.539 -2.856 -0.685; H 1.932 -2.299 -0.314", "forms_compared_with_outer_waters": {"about": "Each is from its own search, and as DFT left it. Their free energies are by ωB97M-V and the learned potential's vibrations, and are unsure by about 10 kJ/mol. ", "forms": [{"form": "[PbCl(H₂O)₃]⁺", "spin": "singlet", "shape": "seesaw", "donors": {"Cl": 1, "H₂O": 3}, "free_energy_kJ_per_mol": 0}, {"form": "[PbCl(H₂O)₄]⁺", "spin": "singlet", "shape": "square pyramidal", "donors": {"Cl": 1, "H₂O": 4}, "free_energy_kJ_per_mol": 8}]}, "its_clusters_with_outer_waters": [{"hydrogen_bonds_given_to_the_outer_waters": 6, "hydrogen_bonds_taken_from_them": 3, "ωB97M-V_charge_on_them_e": 0.29, "B3LYP-D4_bonds_to_the_centre_Å": {"Cl": [2.735], "H₂O": [2.427, 2.576, 2.59]}, "ωB97M-V_chemical_potential_less_that_with_no_outer_waters_kJ_per_mol": -8.4}], "the_first_cluster's_B3LYP-D4_atoms_Å": "Pb 0.000 0.000 0.000; Cl -0.739 -1.320 2.279; O -2.367 -0.594 -0.824; O 2.433 -0.522 0.719; O 0.421 -2.015 -1.285; H -2.400 -0.673 -1.809; H -2.631 -1.481 -0.479; H 2.956 -0.457 -0.116; H 2.556 -1.453 1.017; H -0.198 -2.793 -1.247; H 1.337 -2.401 -1.266; O 2.398 0.533 -3.786; H 1.651 -0.100 -3.934; H 2.899 0.536 -4.615; O 0.264 -3.811 -4.840; H 0.745 -4.309 -4.135; H 0.583 -4.163 -5.685; O -2.314 -3.747 -3.726; H -1.488 -3.818 -4.254; H -2.486 -2.780 -3.689; O 1.397 -5.007 -2.644; H 2.035 -4.375 -2.235; H 1.854 -5.860 -2.689; O 0.287 -1.196 -3.899; H 0.347 -1.465 -2.950; H 0.360 -2.053 -4.380; O 3.782 -0.521 -1.708; H 4.709 -0.247 -1.766; H 3.320 -0.105 -2.484; O 0.275 -4.257 1.453; H -0.090 -4.400 0.563; H -0.127 -3.413 1.742; O -0.995 -4.309 -1.396; H -1.556 -4.138 -2.197; H -0.191 -4.746 -1.757; O 2.913 -3.106 -1.387; H 3.037 -3.236 -0.418; H 3.359 -2.252 -1.596; O 2.785 -3.223 1.328; H 1.911 -3.684 1.420; H 3.373 -3.607 1.995; O -2.393 -0.934 -3.545; H -2.863 -0.332 -4.142; H -1.437 -0.900 -3.805; O -2.848 -3.035 0.383; H -2.205 -3.593 -0.098; H -2.354 -2.716 1.160"}], "run_times": ["a search by a learned potential (OrbMol-v2, with a cheap continuum), with single points by B3LYP-D4 in C-PCM water in PySCF, 3 runs (3 to 25 atoms): 18 to 259 s each on 8 vCPUs (AMD EPYC, Intel Xeon).", "relaxation of the likeliest forms by B3LYP-D4 in C-PCM water, in PySCF, 6 runs (11 to 22 atoms): 85 to 335 s each on 8 vCPUs (AMD EPYC).", "a search by a learned potential (OrbMol-v2, with a cheap continuum), with single points and forces by B3LYP-D4 in C-PCM water in PySCF, 2 runs (20 to 22 atoms): 246 to 365 s each on 8 vCPUs (AMD EPYC).", "relaxation of the likeliest forms by B3LYP-D4 in C-PCM water, in PySCF (3 atoms): 17 s on 4 vCPUs (AMD EPYC).", "vibrations by B3LYP-D4 in C-PCM water, in PySCF, 7 runs (3 to 13 atoms): 5 to 364 s each on 4 vCPUs (AMD EPYC, Intel Xeon).", "def2-TZVPD single points in PySCF, in four functionals in SMD water, and in ωB97M-V also in C-PCM and a vacuum, 14 runs (1 to 22 atoms): 9 to 510 s each on 4 vCPUs (AMD EPYC, Intel Xeon).", "vibrations by B3LYP-D4 in C-PCM water, in PySCF, 3 runs (14 to 19 atoms): 169 to 251 s each on 16 vCPUs (AMD EPYC, Intel Xeon).", "a search for forms with more bound waters by a learned potential (OrbMol-v2, with a cheap continuum), with single points by B3LYP-D4 in C-PCM water in PySCF, 2 runs (20 to 22 atoms): 72 to 85 s each on 8 vCPUs (AMD EPYC, Intel Xeon).", "a search of outer waters by a learned potential (OrbMol-v2, with a cheap continuum), 12 runs (37 to 58 atoms): 419 to 1,205 s each on 32 vCPUs (AMD EPYC, Intel Xeon).", "relaxation with outer waters by B3LYP-D4 in C-PCM water, in PySCF, 12 runs (37 to 58 atoms): 310 to 1,515 s each on 16 vCPUs (AMD EPYC, Intel Xeon).", "def2-TZVPD single points in PySCF, in three functionals in SMD water, 7 runs (47 to 55 atoms): 628 to 1,036 s each on 16 vCPUs (AMD EPYC, Intel Xeon).", "def2-TZVPD single points in PySCF, in three functionals in SMD water, 2 runs (58 atoms): 743 to 745 s each on 32 vCPUs (AMD EPYC).", "vibrations with outer waters by B3LYP-D4 in C-PCM water, in PySCF, 9 runs (37 to 55 atoms): 642 to 2,159 s each on 32 vCPUs (AMD EPYC, Intel Xeon).", "single point by B3LYP-D4 in C-PCM water, in PySCF (1 atoms): 11 s on 4 vCPUs (AMD EPYC).", "def2-TZVPD single points in PySCF, in three functionals in SMD water, 3 runs (37 atoms): 535 to 639 s each on 8 vCPUs (AMD EPYC, Intel Xeon)."]}